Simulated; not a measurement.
{"formula": "Ba2YCu2CoO7", "space_group": "Pmmm", "property": "effective masses", "method": {"name": "r²SCAN+U without spin–orbit coupling or phonons, as the bare bands' conductivity masses, averaged over each edge's carriers at 300 K", "program": "The DFT code and BoltzTraP2 26.3.1", "known_error": "Our tests don't cover masses that fail their checks, or that are from a gap under 0.1 eV."}, "notes": ["Values are capped at 50 mₑ. A heavier mass is only rough, and the interpolation's noise can make it far too light.", "These masses can depend strongly on the U, and with the same U two codes differed by a quarter in one of our tests. Real carriers in such a crystal may hop as small polarons, which are left out.", "The remaining notes are on the crystal's structure and ground state.", "r²SCAN binds monovalent Cu in oxides too weakly against divalent Cu and the metal, by about 0.1 eV for each Cu atom in our test against measurement. So it makes Cu₂O unstable against CuO and Cu, though the real one is stable.", "r²SCAN+U can choose the wrong magnetic order, or give one to a crystal that really has none."], "caution": "Some of these results are doubtful; see the notes after them.", "values": {"electron_mass_mₑ": null, "hole_mass_mₑ": null}, "structure": {"cell": {"a": 3.841, "b": 3.864, "c": 11.704}, "sites": [["Ba", "2q", 0, 0, 0.3123], ["Y", "1a", 0, 0, 0], ["Cu", "2t", 0.5, 0.5, 0.1377], ["Co", "1h", 0.5, 0.5, 0.5], ["O", "1d", 0.5, 0, 0.5], ["O", "2r", 0, 0.5, 0.1225], ["O", "2s", 0.5, 0, 0.1219], ["O", "2t", 0.5, 0.5, 0.3461]], "relaxed_in": "r²SCAN+U (U = 2.3 eV on Co)", "starting_structure": "a calculated one from the Materials Project"}, "ground_state": {"method": "r²SCAN+U", "program": "dft", "energy_above_hull_meV_per_atom": 25, "magnetic_order": "antiferromagnetic"}, "notes_on_the_results": {"notes": ["Carrier masses, by BoltzTraP2 on the DFT code's bands in r²SCAN+U without spin–orbit coupling, whose gap is 0.09 eV. They are averaged over the carriers in all of a band edge's valleys at 300 K, with one relaxation time. The figures in these notes are only a guide, and aren't given as values.", "Electrons: 0.23 mₑ along b, 3.89 along a and 54 along c, with a harmonic mean of 0.64. Their density-of-states mass, with all bands and valleys, is 1.80 mₑ. At the edge's own wavevector, the next band of its spin lies 1.74 eV higher. Among the states within 0.1 eV of the edge, that vertical distance falls to about 1.48 eV.", "Holes: 0.40 mₑ along b, 0.41 along a and 130 along c, with a harmonic mean of 0.60. Their density-of-states mass, with all bands and valleys, is 2.95 mₑ. At the edge's own wavevector, the next band of its spin lies 0.03 eV lower. Among the states within 0.1 eV of the edge, that vertical distance falls to zero.", "The magnetic cell is twice as large as the crystal's primitive cell. That folds the bands, so the next band can be the same one, brought from another wavevector.", "With a gap under 0.1 eV the masses are unsure, since a slight error in the levels could close it, or change a light mass greatly.", "The remaining notes are on the crystal's structure and ground state.", "The crystal has moments on Cu, which has no U, and in our tests on such compounds so narrow a gap in r²SCAN+U was typically a seventh of HSE06's."]}, "run_times": {"this_property": ["r²SCAN+U single point with band energies, 7 runs (26 atoms, 324 k-points, spin-polarised): from 86 s (bands at 1 k-point) to 3.0 min (bands at 294 k-points) on 16 vCPUs (AMD EPYC), summing to 15 min.", "BoltzTraP2, band interpolation and Boltzmann transport (26 atoms, 10 bands, 824 irreducible k-points): 29 s on 4 vCPUs (AMD EPYC).", "Together these used 4.2 vCPU-hours."]}}